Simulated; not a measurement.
{"formula": "K3Cr11S18", "space_group": "C2/m", "property": "band gap and magnetic moments under pressure", "method": {"name": "r²SCAN, from cells of slightly less and more volume with the shape and atoms relaxed, at 0 K", "program": "dft", "known_error": "In our tests of r²SCAN on nine mostly stiff crystals without moments, the gap's dE/d ln V was on average 1.0 eV from the measured one and its dE/dP 7 meV per GPa, though a soft crystal's error per GPa can be many times that, and those tests say nothing of a magnet's slopes."}, "notes": ["The remaining notes are on the crystal's structure and ground state.", "r²SCAN can choose the wrong magnetic order, or give one to a crystal that really has none."], "caution": "Some of these results are doubtful; see the notes after them.", "values": {"gap_slope_with_pressure_meV_per_GPa": null, "gap_slope_with_log_volume_eV": null, "least_direct_gap_slope_with_log_volume_eV": 0.84, "log_moment_slope_with_log_volume": 0.32, "hydrostatic_bulk_modulus_GPa": 58.1}, "structure": {"cell": {"a": 21.28, "b": 3.508, "c": 16.439, "beta": 99.82}, "sites": [["K", "2a", 0, 0, 0], ["K", "4i", 0.3046, 0, 0.4074], ["Cr", "2d", 0, 0.5, 0.5], ["Cr", "4i", 0.0308, 0, 0.7527], ["Cr", "4i", 0.0899, 0, 0.3663], ["Cr", "4i", 0.2079, 0, 0.0713], ["Cr", "4i", 0.3328, 0, 0.1792], ["Cr", "4i", 0.3488, 0, 0.7761], ["S", "4i", 0.076, 0, 0.2178], ["S", "4i", 0.0787, 0, 0.5075], ["S", "4i", 0.1357, 0, 0.7266], ["S", "4i", 0.2064, 0, 0.9241], ["S", "4i", 0.2267, 0, 0.2183], ["S", "4i", 0.3327, 0, 0.6239], ["S", "4i", 0.3657, 0, 0.9259], ["S", "4i", 0.4379, 0, 0.1512], ["S", "4i", 0.4955, 0, 0.6469]], "relaxed_in": "r²SCAN", "starting_structure": "a calculated one from the Materials Project"}, "ground_state": {"method": "r²SCAN", "program": "dft", "energy_above_hull_meV_per_atom": 0, "band_gap_eV": 1.34, "magnetic_order": "antiferromagnetic"}, "notes_on_the_results": {"notes": ["With 2% less and more volume (steps of 0.02 in ln V), and the shape and atoms relaxed, in the same magnetic order, the pressure changes by +1.22 and −1.10 GPa, which is a bulk modulus of 58.1 GPa. Each 1% of volume changes a by 0.25%, b by 0.24% and c by 0.48%, and the angles too.", "The r²SCAN gap changes by −20 meV when squeezed and by +12 meV when stretched. Those make no single slope. The squeezed side alone gives a dE/d ln V of 1.01 eV and the stretched side 0.60, and neither counts as a result.", "The least direct gap changes by −19 meV when squeezed and by +15 meV when stretched, so its dE/d ln V is 0.84 eV and its dE/dP is −14.5 meV per GPa.", "The integral of the spin density's size, which is 1.13 μB per atom, changes by −0.64% when squeezed and by +0.62% when stretched, so d ln m/d ln V is 0.32.", "A slope of under 1 eV in the volume is within the method's error, so even its sign is unsure.", "The remaining notes are on the crystal's structure and ground state.", "Without a U, the gap in r²SCAN of a compound with moments on an open d shell can be several times too narrow."]}, "run_times": {"this_property": ["r²SCAN relaxation in a fixed cell, 7 runs (64 atoms, 42 k-points, spin-polarised): from 89 s (3 steps) to 2.3 min (4 steps) on 16 vCPUs (AMD EPYC), summing to 13 min.", "r²SCAN single point with band energies, 3 runs (64 atoms, 42 k-points, spin-polarised): from 65 s (bands at 19 k-points) to 73 s (bands at 23 k-points) on 16 vCPUs (AMD EPYC), summing to 3.4 min.", "Together these used 4.5 vCPU-hours."]}}